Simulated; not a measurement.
{"formula": "GaGeTe", "space_group": "R-3m", "property": "pair of antisites", "of": {"defect": "Ga and Ge on each other's sites", "charge": 0}, "method": {"name": "r²SCAN+rVV10 supercell, relaxed in a fixed cell", "program": "dft", "known_error": "It wasn't checked against measurement; in our tests larger cells changed it by up to 0.52 eV, and may change it by more where the two atoms aren't neighbours or leave their sites."}, "notes": ["Two nearby atoms of unlike elements, from among Ga, Ge and Te, were exchanged in a supercell of 60 atoms that repeats every 10.7 Å, and all atoms were relaxed in the fixed cell.", "Only the neutral defect was calculated, though in a crystal with a gap a charged one may cost less.", "The values leave out spin–orbit coupling.", "The remaining notes are on the crystal's structure and ground state.", "Without spin–orbit coupling, a narrow gap in r²SCAN+rVV10 of a compound of Sb, Te, Hg or Tl can be too wide as well as too narrow."], "values": {"energy_to_exchange_two_nearby_atoms_eV": 0.73}, "structure": {"cell": {"a": 4.05, "c": 35.078}, "sites": [["Ga", "6c", 0, 0, 0.2472], ["Ge", "6c", 0, 0, 0.178], ["Te", "6c", 0, 0, 0.3835]], "relaxed_in": "r²SCAN+rVV10", "starting_structure": "a calculated one from the Materials Project"}, "ground_state": {"method": "r²SCAN+rVV10", "program": "dft", "energy_above_hull_meV_per_atom": 0, "magnetic_order": "none"}, "notes_on_the_results": {"notes": ["The cheapest pair is Ga–Ge (2.43 Å), whose exchange takes 0.73 eV.", "The mean distance to the atoms that were nearest to each site goes from 2.60 to 2.62 Å with Ge on Ga's site (1 Ga and 3 Te, which end at 2.49 to 2.67 Å) and from 2.46 to 2.45 Å with Ga on Ge's site (4 Ge).", "The crystal's gap in r²SCAN+rVV10 is 0.53 eV, and the swap leaves no level deep in it, and no free electrons or holes.", "A learned potential (PET-OMat) gave DFT its first guess, and found no other low minimum by pushing the atoms around this pair, leaving aside any in which it goes back. Further pairs were relaxed only with that potential, which puts Ge–Te (4.37 Å) and Ga–Te (2.66 Å) higher, though it can misrank them."]}, "run_times": {"this_property": ["The learned potential PET-OMat, relaxations of a supercell with an antisite pair (60 atoms, 3 defect positions): 40 s on 16 vCPUs (AMD EPYC).", "r²SCAN+rVV10 relaxation in a fixed cell, 2 runs (60 atoms, 8 k-points): 55 s (4 steps) and 57 s (5 steps) on 16 vCPUs (AMD EPYC).", "r²SCAN+rVV10 single point, 3 runs (60 atoms): from 65 s (8 k-points, spin-polarised) to 2.0 min (36 k-points) on 16 vCPUs (AMD EPYC), summing to 4.3 min.", "r²SCAN+rVV10 single point, 2 runs (6 atoms): 9 s (80 k-points) and 21 s (360 k-points) on 4 vCPUs (AMD EPYC).", "Together these used 1.9 vCPU-hours.", "Its runs, timed or not, include those on the perfect crystal."]}}